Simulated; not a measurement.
{"formula": "In2Te2Se", "space_group": "Cc", "property": "Pockels effect", "method": {"name": "r²SCAN perturbation theory for χ⁽²⁾, the Raman tensors and the Born charges, and r²SCAN+rVV10 finite displacements for the vibrations at Γ, in a clamped cell at 0 K and at low optical frequency", "program": "The DFT code, with our own scripts for combining those by Veithen, Gonze and Ghosez's formula", "known_error": "In our tests on three crystals whose gaps in r²SCAN are under 1.5 eV, CdSe's r was 0.9 times the measured one, GaAs's 1.4 times, and CuCl's had the wrong sign."}, "notes": ["r is in Voigt's notation, with x along a, y along b and z normal to both. Symmetry gives the entries that aren't listed, and all change sign in the inverted crystal.", "Each largest value is over all polarisations of the light and directions of the field. The field's sense, which isn't given, is the one that makes r positive, and its parts' signs follow that.", "A field E changes the refractive index n by −n³rE/2.", "The electrons' and the ions' parts are given for the six largest entries only.", "The values leave out spin–orbit coupling.", "The remaining notes are on the crystal's structure and ground state.", "The gap in r²SCAN+rVV10 is typically 20 to 30% too narrow, by our tests.", "With spin–orbit coupling a gap in r²SCAN+rVV10 is usually too narrow, so it needn't be nearer the real one than the gap without."], "values": {"largest_r_pm_per_V": 16.1, "largest_n3r_pm_per_V": 377, "largest_n3r_over_the_permittivity_along_the_field_pm_per_V": 25.5, "of_the_largest_r": {"light_polarised": "at θ = 2° from z and φ = 180° from x", "field": "at θ = 6° from z and φ = 180° from x", "electrons_part_pm_per_V": 8.64, "ions_part_pm_per_V": 7.43, "clamped_permittivity_along_the_field": 15.1, "vibrations_that_give_most": [{"frequency_cm-1": 56, "part_pm_per_V": 3.3, "kinetic_energy": "58% on Se, 26% on In and 16% on Te"}, {"frequency_cm-1": 32, "part_pm_per_V": 2.99, "kinetic_energy": "39% on In, 35% on Te and 26% on Se"}]}, "of_the_largest_n3r_over_the_permittivity": {"light_polarised": "at θ = 5° from z and φ = 180° from x", "field": "at θ = 8° from z and φ = 0° from x", "refractive_index": 2.865, "r_pm_per_V": 15.6, "electrons_part_pm_per_V": 8.49, "ions_part_pm_per_V": 7.07, "clamped_permittivity_along_the_field": 14.4, "vibrations_that_give_most": [{"frequency_cm-1": 32, "part_pm_per_V": 2.95, "kinetic_energy": "39% on In, 35% on Te and 26% on Se"}, {"frequency_cm-1": 56, "part_pm_per_V": 2.88, "kinetic_energy": "58% on Se, 26% on In and 16% on Te"}]}, "r_pm_per_V": {"r33": -15.9, "r23": 5.85, "r21": -5.24, "r62": -4.83, "r13": 4.35, "r11": 2.46, "r51": 2.35, "r42": 2.26, "r31": 1.88, "r53": 1.03}, "electrons_parts_pm_per_V": {"r33": -8.63, "r23": 2.32, "r21": -4.41, "r62": -4.2, "r13": 2.22, "r11": 2.82}, "ions_parts_pm_per_V": {"r33": -7.3, "r23": 3.53, "r21": -0.83, "r62": -0.63, "r13": 2.13, "r11": -0.37}, "refractive_indices_for_light_polarised": {"along b": 2.804, "at θ = 44° from z and φ = 0° from x": 2.835, "at θ = 46° from z and φ = 180° from x": 2.888}}, "structure": {"cell": {"a": 7.445, "b": 12.829, "c": 7.536, "beta": 109.44}, "sites": [["In", "4a", 0, 0.0895, 0], ["In", "4a", 0.046, 0.2575, 0.5094], ["Te", "4a", 0.1494, 0.2773, 0.9034], ["Te", "4a", 0.1939, 0.076, 0.3937], ["Se", "4a", 0.1397, 0.4185, 0.3629]], "relaxed_in": "r²SCAN+rVV10", "starting_structure": "a calculated one, made by putting other elements into a structure from the Materials Project or the Crystallography Open Database and relaxing it with the learned potential PET-OMat"}, "ground_state": {"method": "r²SCAN+rVV10", "program": "dft", "energy_above_hull_meV_per_atom": 11, "magnetic_order": "none"}, "notes_on_the_results": {"notes": ["The electrons' response keeps r²SCAN's own gap, which is about 1.3 eV on its k-mesh, though a mesh can miss the band edges. The cell is clamped, as above its acoustic resonances, so the part that a piezoelectric strain adds is left out.", "The product n³r is largest for about the same light and field as r."]}, "run_times": {"this_property": ["r²SCAN DFPT Raman tensors and χ⁽²⁾ with their ground state (10 atoms, 3×3×3 k-mesh, 7×7×7 k-mesh for the density and further k-points of its own for the field's response): 17 min on 16 vCPUs (AMD EPYC).", "r²SCAN+rVV10 finite-difference Γ-point phonons with their ground state (10 atoms, 84 k-points): 3.0 min on 16 vCPUs (AMD EPYC).", "r²SCAN DFPT permittivity and Born charges with their ground state (10 atoms, 84 k-points, 288-point k-mesh for the density and further k-points of its own for the field's response): 2.4 min on 16 vCPUs (AMD EPYC).", "Together these used 6.0 vCPU-hours."]}}